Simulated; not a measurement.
{"material": "amorphous Al₀.₉Ta₀.₁O₁.₆ on GaN", "family": "amorphous insulators on GaN and silicon carbide", "design": {"channel": "GaN", "host": "Al", "guest": "Ta", "share": 0.1, "nitrogen": 0}, "what": "one periodic stack of amorphous Al₀.₉Ta₀.₁O₁.₆ and GaN(0001), with two interfaces", "formula": "Al43Ga120Ta5H18N120O86", "method": "Quenched from the melt with the learned potential PET-MAD, and partly relaxed in r²SCAN with the channel's inner planes held. The barriers use this stack's line-up, HSE06 edges for the channel, and dielectric-dependent PBE0 edges for the vibrating glass. The channel is two mirrored halves, whose backs are capped with hydrogen and face each other across a gap.", "check_against_measurements": {"summary": "Barriers for holes were compared with 18 photoemission values from three groups, mostly of simple oxides on GaN. A change of insulator within one group's values was 0.63 eV off, against 1.03 eV for predicting no change, but among the metal oxides alone it was hardly better than predicting no change. Barriers for electrons failed the same check (1.6 eV off, no better than no change), and oxynitrides, the interface's own dipole and the other properties are unchecked.", "properties": {"barrier for holes": {"bar": "missed, with an error in a change of 0.63 eV, where 0.5 was allowed and predicting no change gives 1.03", "least_change_taken_as_resolved": "0.65 eV"}}, "failed": {"barrier for electrons": "an error in a change of 1.63 eV, against a bar of 0.50 and 1.60 for predicting no change"}}, "known_limit": "Against 12 measured cases on GaN and SiC, ten of this method's conduction edges were within about 0.8 eV, as often high as low. MgO's was about 3 eV too low, and that of an oxide of Al and Ti 1.5 eV too high. So a change in the barrier for electrons between insulators was no better than predicting none.", "caveats": ["By our own rule, a cell is partly crystallised if its cations' strongest Bragg peak is over half a perfect crystal's. Glassy ones have 0.15 to 0.4 of it, and some lie between.", "The hybrid's gaps of these glasses can miss those of real films by about 2 eV either way. Silica's is 9.9 eV against a measured 8.9 (Afanas'ev and Stesmans, 2000), and MgO's barriers on GaN are 2.3 eV for holes and 0.1 for electrons, against a measured 1.2 and 2.8 (Supardan and colleagues, 2019)."], "against_photoemission": "This very pair wasn't compared. In the check's Al₂O₃ on GaN, the insulator's conduction edge over the channel's valence edge is 0.13 eV above the median of 3 series of measurements (whose values span 0.8 eV), and the barrier for holes is within 0.1 eV of the median of 2 series of measurements (whose values span 0.8 eV). This design may miss by another amount.", "quench_ps": 13.8, "partly_crystallised": false, "strongest_bragg_peak_of_the_cations": 0.288, "barriers_ev": {"electrons": 2.466, "holes": 1.534}, "r2scan_gap_at_one_k_point_ev": 1.348, "largest_force_left_ev_angstrom": 0.15, "structure_from_learned_potential": {"lattice_angstrom": [[9.567, 5.524, 0.0], [-9.567, 5.524, 0.0], [0.0, 0.0, 45.698]], "sites_fractional": [["Ga", 0.0015, 0.4955, 0.6129], ["Ga", 0.1654, 0.8303, 0.6125], ["Ga", 0.9968, 0.9996, 0.613], ["Ga", 0.1667, 0.3323, 0.6127], ["Ga", 0.3342, 0.666, 0.618], ["Ga", 0.3311, 0.1625, 0.6123], ["Ga", 0.5079, 0.5004, 0.6162], ["Ga", 0.6714, 0.8299, 0.6146], ["Ga", 0.4995, 0.999, 0.6138], ["Ga", 0.6617, 0.3198, 0.6188], ["Ga", 0.8332, 0.6607, 0.6132], ["Ga", 0.8373, 0.1707, 0.6121], ["N", 0.17, 0.6639, 0.6], ["N", 0.3312, 0.9959, 0.5989], ["N", 0.1655, 0.1652, 0.5989], ["N", 0.3387, 0.5023, 0.6026], ["N", 0.5013, 0.8292, 0.6022], ["N", 0.502, 0.3312, 0.6014], ["N", 0.6695, 0.664, 0.5993], ["N", 0.8314, 0.0001, 0.5994], ["N", 0.6654, 0.1622, 0.5995], ["N", 0.8294, 0.49, 0.6015], ["N", 0.9986, 0.8318, 0.6002], ["N", 0.0047, 0.3351, 0.5979], ["Ga", 0.1678, 0.6659, 0.5573], ["Ga", 0.3332, 0.9995, 0.5567], ["Ga", 0.1665, 0.1665, 0.5567], ["Ga", 0.3349, 0.5014, 0.5584], ["Ga", 0.5001, 0.8324, 0.5583], ["Ga", 0.5014, 0.3338, 0.5582], ["Ga", 0.6668, 0.6662, 0.5571], ["Ga", 0.8327, 1.0, 0.557], ["Ga", 0.6662, 0.1667, 0.5573], ["Ga", 0.8317, 0.4973, 0.558], ["Ga", 0.9998, 0.8332, 0.5571], ["Ga", 0.0007, 0.3337, 0.5561], ["N", 0.0, 0.5, 0.5431], ["N", 0.1667, 0.8333, 0.5431], ["N", 0.0, 0.0, 0.5431], ["N", 0.1667, 0.3333, 0.5431], ["N", 0.3333, 0.6667, 0.5431], ["N", 0.3333, 0.1667, 0.5431], ["N", 0.5, 0.5, 0.5431], ["N", 0.6667, 0.8333, 0.5431], ["N", 0.5, 0.0, 0.5431], ["N", 0.6667, 0.3333, 0.5431], ["N", 0.8333, 0.6667, 0.5431], ["N", 0.8333, 0.1667, 0.5431], ["Ga", 0.0, 0.5, 0.5003], ["Ga", 0.1667, 0.8333, 0.5003], ["Ga", 0.0, 0.0, 0.5003], ["Ga", 0.1667, 0.3333, 0.5003], ["Ga", 0.3333, 0.6667, 0.5003], ["Ga", 0.3333, 0.1667, 0.5003], ["Ga", 0.5, 0.5, 0.5003], ["Ga", 0.6667, 0.8333, 0.5003], ["Ga", 0.5, 0.0, 0.5003], ["Ga", 0.6667, 0.3333, 0.5003], ["Ga", 0.8333, 0.6667, 0.5003], ["Ga", 0.8333, 0.1667, 0.5003], ["N", 0.1667, 0.6667, 0.4863], ["N", 0.3333, 1.0, 0.4863], ["N", 0.1667, 0.1667, 0.4863], ["N", 0.3333, 0.5, 0.4863], ["N", 0.5, 0.8333, 0.4863], ["N", 0.5, 0.3333, 0.4863], ["N", 0.6667, 0.6667, 0.4863], ["N", 0.8333, 1.0, 0.4863], ["N", 0.6667, 0.1667, 0.4863], ["N", 0.8333, 0.5, 0.4863], ["N", 0.0, 0.8333, 0.4863], ["N", 1.0, 0.3333, 0.4863], ["Ga", 0.1667, 0.6667, 0.4435], ["Ga", 0.3333, 1.0, 0.4435], ["Ga", 0.1667, 0.1667, 0.4435], ["Ga", 0.3333, 0.5, 0.4435], ["Ga", 0.5, 0.8333, 0.4435], ["Ga", 0.5, 0.3333, 0.4435], ["Ga", 0.6667, 0.6667, 0.4435], ["Ga", 0.8333, 1.0, 0.4435], ["Ga", 0.6667, 0.1667, 0.4435], ["Ga", 0.8333, 0.5, 0.4435], ["Ga", 0.0, 0.8333, 0.4435], ["Ga", 1.0, 0.3333, 0.4435], ["N", 0.0, 0.5, 0.4295], ["N", 0.1667, 0.8333, 0.4295], ["N", 0.0, 0.0, 0.4295], ["N", 0.1667, 0.3333, 0.4295], ["N", 0.3333, 0.6667, 0.4295], ["N", 0.3333, 0.1667, 0.4295], ["N", 0.5, 0.5, 0.4295], ["N", 0.6667, 0.8333, 0.4295], ["N", 0.5, 0.0, 0.4295], ["N", 0.6667, 0.3333, 0.4295], ["N", 0.8333, 0.6667, 0.4295], ["N", 0.8333, 0.1667, 0.4295], ["Ga", 0.0, 0.5, 0.3866], ["Ga", 0.1667, 0.8333, 0.3866], ["Ga", 0.0, 0.0, 0.3866], ["Ga", 0.1667, 0.3333, 0.3866], ["Ga", 0.3333, 0.6667, 0.3866], ["Ga", 0.3333, 0.1667, 0.3866], ["Ga", 0.5, 0.5, 0.3866], ["Ga", 0.6667, 0.8333, 0.3866], ["Ga", 0.5, 0.0, 0.3866], ["Ga", 0.6667, 0.3333, 0.3866], ["Ga", 0.8333, 0.6667, 0.3866], ["Ga", 0.8333, 0.1667, 0.3866], ["N", 0.1667, 0.6667, 0.3726], ["N", 0.3333, 1.0, 0.3726], ["N", 0.1667, 0.1667, 0.3726], ["N", 0.3333, 0.5, 0.3726], ["N", 0.5, 0.8333, 0.3726], ["N", 0.5, 0.3333, 0.3726], ["N", 0.6667, 0.6667, 0.3726], ["N", 0.8333, 1.0, 0.3726], ["N", 0.6667, 0.1667, 0.3726], ["N", 0.8333, 0.5, 0.3726], ["N", 0.0, 0.8333, 0.3726], ["N", 1.0, 0.3333, 0.3726], ["H", 0.3333, 1.0, 0.3503], ["H", 0.1667, 0.1667, 0.3503], ["H", 0.3333, 0.5, 0.3503], ["H", 0.5, 0.8333, 0.3503], ["H", 0.6667, 0.6667, 0.3503], ["H", 0.6667, 0.1667, 0.3503], ["H", 0.8333, 0.5, 0.3503], ["H", 0.0, 0.8333, 0.3503], ["H", 1.0, 0.3333, 0.3503], ["Ga", 0.0015, 0.5071, 0.0011], ["Ga", 0.1658, 0.8408, 0.0011], ["Ga", 0.0004, 0.006, 0.0014], ["Ga", 0.163, 0.3346, 0.0004], ["Ga", 0.3326, 0.6737, 0.9995], ["Ga", 0.3369, 0.1747, 0.0013], ["Ga", 0.4964, 0.5095, 0.998], ["Ga", 0.6603, 0.8372, 0.9991], ["Ga", 0.5004, 0.0084, 0.9984], ["Ga", 0.6674, 0.3393, 0.0035], ["Ga", 0.8323, 0.6752, 0.0029], ["Ga", 0.8312, 0.1713, 0.0018], ["N", 0.1666, 0.6735, 0.0142], ["N", 0.3317, 0.0058, 0.014], ["N", 0.1673, 0.1705, 0.0146], ["N", 0.3288, 0.5041, 0.0136], ["N", 0.4956, 0.8408, 0.0141], ["N", 0.5013, 0.3447, 0.0146], ["N", 0.6626, 0.6701, 0.0138], ["N", 0.8311, 0.0024, 0.0137], ["N", 0.6676, 0.172, 0.0152], ["N", 0.8355, 0.5075, 0.015], ["N", 1.0, 0.8406, 0.0151], ["N", 0.0001, 0.3395, 0.0141], ["Ga", 0.1674, 0.6676, 0.0569], ["Ga", 0.3338, 0.0008, 0.0567], ["Ga", 0.167, 0.1671, 0.0572], ["Ga", 0.3332, 0.5007, 0.0564], ["Ga", 0.4993, 0.8345, 0.0564], ["Ga", 0.4999, 0.3355, 0.0571], ["Ga", 0.665, 0.6665, 0.0567], ["Ga", 0.8324, 0.9994, 0.0567], ["Ga", 0.6662, 0.1662, 0.0574], ["Ga", 0.8341, 0.5009, 0.0576], ["Ga", 0.0007, 0.8346, 0.0576], ["Ga", 0.0005, 0.3343, 0.057], ["N", 0.0, 0.5, 0.0708], ["N", 0.1667, 0.8333, 0.0708], ["N", 0.0, 0.0, 0.0708], ["N", 0.1667, 0.3333, 0.0708], ["N", 0.3333, 0.6667, 0.0708], ["N", 0.3333, 0.1667, 0.0708], ["N", 0.5, 0.5, 0.0708], ["N", 0.6667, 0.8333, 0.0708], ["N", 0.5, 0.0, 0.0708], ["N", 0.6667, 0.3333, 0.0708], ["N", 0.8333, 0.6667, 0.0708], ["N", 0.8333, 0.1667, 0.0708], ["Ga", 0.0, 0.5, 0.1137], ["Ga", 0.1667, 0.8333, 0.1137], ["Ga", 0.0, 0.0, 0.1137], ["Ga", 0.1667, 0.3333, 0.1137], ["Ga", 0.3333, 0.6667, 0.1137], ["Ga", 0.3333, 0.1667, 0.1137], ["Ga", 0.5, 0.5, 0.1137], ["Ga", 0.6667, 0.8333, 0.1137], ["Ga", 0.5, 0.0, 0.1137], ["Ga", 0.6667, 0.3333, 0.1137], ["Ga", 0.8333, 0.6667, 0.1137], ["Ga", 0.8333, 0.1667, 0.1137], ["N", 0.1667, 0.6667, 0.1277], ["N", 0.3333, 1.0, 0.1277], ["N", 0.1667, 0.1667, 0.1277], ["N", 0.3333, 0.5, 0.1277], ["N", 0.5, 0.8333, 0.1277], ["N", 0.5, 0.3333, 0.1277], ["N", 0.6667, 0.6667, 0.1277], ["N", 0.8333, 1.0, 0.1277], ["N", 0.6667, 0.1667, 0.1277], ["N", 0.8333, 0.5, 0.1277], ["N", 0.0, 0.8333, 0.1277], ["N", 1.0, 0.3333, 0.1277], ["Ga", 0.1667, 0.6667, 0.1705], ["Ga", 0.3333, 1.0, 0.1705], ["Ga", 0.1667, 0.1667, 0.1705], ["Ga", 0.3333, 0.5, 0.1705], ["Ga", 0.5, 0.8333, 0.1705], ["Ga", 0.5, 0.3333, 0.1705], ["Ga", 0.6667, 0.6667, 0.1705], ["Ga", 0.8333, 1.0, 0.1705], ["Ga", 0.6667, 0.1667, 0.1705], ["Ga", 0.8333, 0.5, 0.1705], ["Ga", 0.0, 0.8333, 0.1705], ["Ga", 1.0, 0.3333, 0.1705], ["N", 0.0, 0.5, 0.1845], ["N", 0.1667, 0.8333, 0.1845], ["N", 0.0, 0.0, 0.1845], ["N", 0.1667, 0.3333, 0.1845], ["N", 0.3333, 0.6667, 0.1845], ["N", 0.3333, 0.1667, 0.1845], ["N", 0.5, 0.5, 0.1845], ["N", 0.6667, 0.8333, 0.1845], ["N", 0.5, 0.0, 0.1845], ["N", 0.6667, 0.3333, 0.1845], ["N", 0.8333, 0.6667, 0.1845], ["N", 0.8333, 0.1667, 0.1845], ["Ga", 0.0, 0.5, 0.2273], ["Ga", 0.1667, 0.8333, 0.2273], ["Ga", 0.0, 0.0, 0.2273], ["Ga", 0.1667, 0.3333, 0.2273], ["Ga", 0.3333, 0.6667, 0.2273], ["Ga", 0.3333, 0.1667, 0.2273], ["Ga", 0.5, 0.5, 0.2273], ["Ga", 0.6667, 0.8333, 0.2273], ["Ga", 0.5, 0.0, 0.2273], ["Ga", 0.6667, 0.3333, 0.2273], ["Ga", 0.8333, 0.6667, 0.2273], ["Ga", 0.8333, 0.1667, 0.2273], ["N", 0.1667, 0.6667, 0.2413], ["N", 0.3333, 1.0, 0.2413], ["N", 0.1667, 0.1667, 0.2413], ["N", 0.3333, 0.5, 0.2413], ["N", 0.5, 0.8333, 0.2413], ["N", 0.5, 0.3333, 0.2413], ["N", 0.6667, 0.6667, 0.2413], ["N", 0.8333, 1.0, 0.2413], ["N", 0.6667, 0.1667, 0.2413], ["N", 0.8333, 0.5, 0.2413], ["N", 0.0, 0.8333, 0.2413], ["N", 1.0, 0.3333, 0.2413], ["H", 0.3333, 1.0, 0.2637], ["H", 0.1667, 0.1667, 0.2637], ["H", 0.3333, 0.5, 0.2637], ["H", 0.5, 0.8333, 0.2637], ["H", 0.6667, 0.6667, 0.2637], ["H", 0.6667, 0.1667, 0.2637], ["H", 0.8333, 0.5, 0.2637], ["H", 0.0, 0.8333, 0.2637], ["H", 1.0, 0.3333, 0.2637], ["O", 0.7826, 0.517, 0.9145], ["Al", 0.8418, 0.9665, 0.6764], ["O", 0.3152, 0.9348, 0.815], ["O", 0.008, 0.662, 0.7059], ["O", 0.0638, 0.815, 0.8], ["O", 0.8558, 0.6826, 0.9622], ["Al", 0.178, 0.1363, 0.8329], ["Al", 0.3235, 0.3386, 0.946], ["Al", 0.3711, 0.8083, 0.7542], ["O", 0.1419, 0.8267, 0.9598], ["Al", 0.4419, 0.1487, 0.678], ["Al", 0.7027, 0.7787, 0.83], ["Al", 0.9061, 0.3182, 0.7387], ["O", 0.8351, 0.6591, 0.7546], ["O", 0.7475, 0.2291, 0.8891], ["Al", 0.5662, 0.6495, 0.7347], ["Al", 0.5162, 0.5735, 0.8812], ["Al", 0.6308, 0.8771, 0.7691], ["O", 0.495, 0.9366, 0.8568], ["Al", 0.6941, 0.553, 0.7811], ["Al", 0.4158, 0.3382, 0.7711], ["Al", 0.7679, 0.2848, 0.8026], ["Al", 0.8918, 0.843, 0.738], ["O", 0.4635, 0.9938, 0.653], ["O", 0.2821, 0.9087, 0.7532], ["O", 0.1044, 0.3924, 0.7909], ["Al", 0.4869, 0.6974, 0.939], ["O", 0.5586, 0.5346, 0.655], ["O", 0.4448, 0.7852, 0.909], ["O", 0.9911, 0.4967, 0.7512], ["O", 0.6816, 0.361, 0.9627], ["O", 0.0524, 0.1674, 0.815], ["O", 0.2534, 0.1328, 0.7984], ["O", 0.2739, 0.2765, 0.8572], ["Ta", 0.9656, 0.1428, 0.9372], ["O", 0.8779, 0.3098, 0.7005], ["O", 0.069, 0.8809, 0.7365], ["Al", 0.8796, 0.5525, 0.7339], ["O", 0.5719, 0.1331, 0.7049], ["Al", 0.4607, 0.0464, 0.8343], ["O", 0.8617, 0.1829, 0.9616], ["O", 0.4399, 0.2897, 0.6968], ["O", 0.9416, 0.8334, 0.9086], ["O", 0.2521, 0.3032, 0.757], ["Al", 0.9207, 0.3063, 0.8736], ["Al", 0.1823, 0.8375, 0.7188], ["O", 0.8281, 0.9955, 0.9164], ["Al", 0.1866, 0.7584, 0.8152], ["Al", 0.8687, 0.5845, 0.8249], ["O", 0.7761, 0.2206, 0.7675], ["Ta", 0.4091, 0.7562, 0.87], ["O", 0.0262, 0.5791, 0.8145], ["Al", 0.1627, 0.304, 0.7234], ["O", 0.1502, 0.4367, 0.7018], ["O", 0.5027, 0.3981, 0.8053], ["Ta", 0.7079, 0.3753, 0.8873], ["O", 0.5924, 0.1845, 0.8129], ["O", 0.118, 0.0003, 0.8573], ["O", 0.6593, 0.5972, 0.7063], ["O", 0.4469, 0.5123, 0.9573], ["O", 0.1322, 0.1657, 0.7025], ["Al", 0.207, 0.3547, 0.8826], ["Al", 0.7759, 0.8309, 0.9021], ["O", 0.8626, 0.8462, 0.6986], ["O", 0.0293, 0.2677, 0.9046], ["O", 0.8662, 0.271, 0.8317], ["O", 0.7232, 0.8185, 0.7471], ["O", 0.7304, 0.4308, 0.8469], ["Al", 0.9779, 0.8528, 0.8688], ["O", 0.3771, 0.2251, 0.9615], ["O", 0.9987, 0.5358, 0.96], ["O", 0.1536, 0.7916, 0.6528], ["Al", 0.2988, 0.6029, 0.696], ["Al", 0.1617, 0.1665, 0.6664], ["O", 0.3115, 0.6729, 0.9586], ["O", 0.2264, 0.7022, 0.8531], ["O", 0.6291, 0.2581, 0.6574], ["Al", 0.5229, 0.2109, 0.9467], ["O", 0.6128, 0.6858, 0.9106], ["Al", 0.0804, 0.1941, 0.7752], ["O", 0.5065, 0.0617, 0.9612], ["Al", 0.0012, 0.6476, 0.6678], ["Al", 0.0374, 0.312, 0.8233], ["O", 0.7327, 0.3751, 0.7347], ["Al", 0.7255, 0.178, 0.6788], ["Al", 0.0948, 0.5387, 0.7824], ["O", 0.3027, 0.1479, 0.6521], ["O", 0.5485, 0.9808, 0.7587], ["Al", 0.832, 0.5176, 0.9499], ["O", 0.3334, 0.6924, 0.6608], ["O", 0.6776, 0.8788, 0.8051], ["O", 0.4627, 0.2125, 0.7584], ["O", 0.7432, 0.0337, 0.6893], ["O", 0.8087, 0.8359, 0.8633], ["O", 0.2993, 0.9649, 0.6941], ["O", 0.0946, 0.374, 0.8578], ["Al", 0.0678, 0.6353, 0.8755], ["O", 0.2496, 0.7, 0.784], ["O", 0.7554, 0.661, 0.8145], ["Al", 0.1646, 0.6841, 0.9446], ["O", 0.5245, 0.2495, 0.9096], ["O", 0.3414, 0.5347, 0.8866], ["O", 0.0174, 0.5051, 0.6544], ["O", 0.6203, 0.8122, 0.9614], ["O", 0.4208, 0.5549, 0.7077], ["O", 0.9968, 0.0308, 0.6529], ["Al", 0.5651, 0.3217, 0.828], ["Al", 0.7397, 0.6953, 0.6744], ["O", 0.9695, 0.6992, 0.8564], ["O", 0.456, 0.1867, 0.8546], ["Ta", 0.1632, 0.9616, 0.7755], ["O", 0.9333, 0.466, 0.8807], ["O", 0.8537, 0.6525, 0.6543], ["O", 0.5466, 0.4373, 0.8765], ["O", 0.4745, 0.7252, 0.755], ["O", 0.5467, 0.5118, 0.7585], ["O", 0.2901, 0.7411, 0.7157], ["O", 0.1541, 0.2897, 0.9601], ["O", 0.5404, 0.6997, 0.853], ["O", 0.1472, 0.3165, 0.6531], ["O", 0.006, 0.2385, 0.7449], ["Ta", 0.5983, 0.1809, 0.7442], ["Al", 0.5029, 0.4609, 0.6902], ["O", 0.2917, 0.2907, 0.9097], ["Al", 0.0131, 0.3541, 0.6721], ["O", 0.862, 0.2259, 0.6502], ["Al", 0.324, 0.8521, 0.6699], ["Al", 0.3988, 0.2648, 0.8823], ["O", 0.7225, 0.8223, 0.6528], ["O", 0.1424, 0.7029, 0.9086], ["Al", 0.9956, 0.839, 0.9452], ["O", 0.7698, 0.4485, 0.7952], ["O", 0.0131, 0.0091, 0.7681], ["O", 0.0044, 0.9976, 0.9593]]}, "structure_after_r2scan": {"lattice_angstrom": [[9.567, 5.524, 0.0], [-9.567, 5.524, 0.0], [0.0, 0.0, 45.698]], "sites_fractional": [["Ga", 0.0018, 0.4941, 0.6127], ["Ga", 0.1663, 0.8289, 0.6129], ["Ga", 0.9968, 0.9979, 0.6127], ["Ga", 0.1668, 0.3308, 0.6123], ["Ga", 0.3343, 0.6643, 0.6174], ["Ga", 0.3311, 0.1609, 0.612], ["Ga", 0.5081, 0.4988, 0.6157], ["Ga", 0.6716, 0.8279, 0.6141], ["Ga", 0.4994, 0.9968, 0.6139], ["Ga", 0.6617, 0.3177, 0.6184], ["Ga", 0.8335, 0.659, 0.6129], ["Ga", 0.8371, 0.1692, 0.6118], ["N", 0.1701, 0.6627, 0.5998], ["N", 0.3314, 0.9943, 0.5989], ["N", 0.1655, 0.1636, 0.5987], ["N", 0.3389, 0.5006, 0.6022], ["N", 0.5017, 0.8278, 0.6019], ["N", 0.5022, 0.3295, 0.6012], ["N", 0.6701, 0.6625, 0.599], ["N", 0.8316, 0.9986, 0.5993], ["N", 0.6649, 0.1601, 0.5994], ["N", 0.8297, 0.4885, 0.6012], ["N", 0.9994, 0.8303, 0.6002], ["N", 0.0049, 0.3339, 0.5977], ["Ga", 0.1679, 0.666, 0.5573], ["Ga", 0.3332, 0.9993, 0.5568], ["Ga", 0.1665, 0.1665, 0.5566], ["Ga", 0.3349, 0.5012, 0.5583], ["Ga", 0.5, 0.8324, 0.5583], ["Ga", 0.5015, 0.3336, 0.5582], ["Ga", 0.6669, 0.6661, 0.557], ["Ga", 0.8327, 0.9999, 0.557], ["Ga", 0.666, 0.1664, 0.5573], ["Ga", 0.8318, 0.4971, 0.558], ["Ga", 1.0, 0.8331, 0.5572], ["Ga", 0.0008, 0.3337, 0.5561], ["N", 0.0, 0.5, 0.5431], ["N", 0.1667, 0.8333, 0.5431], ["N", 0.0, 0.0, 0.5431], ["N", 0.1667, 0.3333, 0.5431], ["N", 0.3333, 0.6667, 0.5431], ["N", 0.3333, 0.1667, 0.5431], ["N", 0.5, 0.5, 0.5431], ["N", 0.6667, 0.8333, 0.5431], ["N", 0.5, 0.0, 0.5431], ["N", 0.6667, 0.3333, 0.5431], ["N", 0.8333, 0.6667, 0.5431], ["N", 0.8333, 0.1667, 0.5431], ["Ga", 0.0, 0.5, 0.5003], ["Ga", 0.1667, 0.8333, 0.5003], ["Ga", 0.0, 0.0, 0.5003], ["Ga", 0.1667, 0.3333, 0.5003], ["Ga", 0.3333, 0.6667, 0.5003], ["Ga", 0.3333, 0.1667, 0.5003], ["Ga", 0.5, 0.5, 0.5003], ["Ga", 0.6667, 0.8333, 0.5003], ["Ga", 0.5, 0.0, 0.5003], ["Ga", 0.6667, 0.3333, 0.5003], ["Ga", 0.8333, 0.6667, 0.5003], ["Ga", 0.8333, 0.1667, 0.5003], ["N", 0.1667, 0.6667, 0.4863], ["N", 0.3333, 1.0, 0.4863], ["N", 0.1667, 0.1667, 0.4863], ["N", 0.3333, 0.5, 0.4863], ["N", 0.5, 0.8333, 0.4863], ["N", 0.5, 0.3333, 0.4863], ["N", 0.6667, 0.6667, 0.4863], ["N", 0.8333, 1.0, 0.4863], ["N", 0.6667, 0.1667, 0.4863], ["N", 0.8333, 0.5, 0.4863], ["N", 0.0, 0.8333, 0.4863], ["N", 1.0, 0.3333, 0.4863], ["Ga", 0.1667, 0.6667, 0.4435], ["Ga", 0.3333, 1.0, 0.4435], ["Ga", 0.1667, 0.1667, 0.4435], ["Ga", 0.3333, 0.5, 0.4435], ["Ga", 0.5, 0.8333, 0.4435], ["Ga", 0.5, 0.3333, 0.4435], ["Ga", 0.6667, 0.6667, 0.4435], ["Ga", 0.8333, 1.0, 0.4435], ["Ga", 0.6667, 0.1667, 0.4435], ["Ga", 0.8333, 0.5, 0.4435], ["Ga", 0.0, 0.8333, 0.4435], ["Ga", 1.0, 0.3333, 0.4435], ["N", 0.0, 0.5, 0.4295], ["N", 0.1667, 0.8333, 0.4295], ["N", 0.0, 0.0, 0.4295], ["N", 0.1667, 0.3333, 0.4295], ["N", 0.3333, 0.6667, 0.4295], ["N", 0.3333, 0.1667, 0.4295], ["N", 0.5, 0.5, 0.4295], ["N", 0.6667, 0.8333, 0.4295], ["N", 0.5, 0.0, 0.4295], ["N", 0.6667, 0.3333, 0.4295], ["N", 0.8333, 0.6667, 0.4295], ["N", 0.8333, 0.1667, 0.4295], ["Ga", 0.0, 0.5, 0.3866], ["Ga", 0.1667, 0.8333, 0.3866], ["Ga", 0.0, 0.0, 0.3866], ["Ga", 0.1667, 0.3333, 0.3866], ["Ga", 0.3333, 0.6667, 0.3866], ["Ga", 0.3333, 0.1667, 0.3866], ["Ga", 0.5, 0.5, 0.3866], ["Ga", 0.6667, 0.8333, 0.3866], ["Ga", 0.5, 0.0, 0.3866], ["Ga", 0.6667, 0.3333, 0.3866], ["Ga", 0.8333, 0.6667, 0.3866], ["Ga", 0.8333, 0.1667, 0.3866], ["N", 0.1667, 0.6667, 0.3726], ["N", 0.3333, 1.0, 0.3726], ["N", 0.1667, 0.1667, 0.3726], ["N", 0.3333, 0.5, 0.3726], ["N", 0.5, 0.8333, 0.3726], ["N", 0.5, 0.3333, 0.3726], ["N", 0.6667, 0.6667, 0.3726], ["N", 0.8333, 1.0, 0.3726], ["N", 0.6667, 0.1667, 0.3726], ["N", 0.8333, 0.5, 0.3726], ["N", 0.0, 0.8333, 0.3726], ["N", 1.0, 0.3333, 0.3726], ["H", 0.3333, 1.0, 0.3503], ["H", 0.1667, 0.1667, 0.3503], ["H", 0.3333, 0.5, 0.3503], ["H", 0.5, 0.8333, 0.3503], ["H", 0.6667, 0.6667, 0.3503], ["H", 0.6667, 0.1667, 0.3503], ["H", 0.8333, 0.5, 0.3503], ["H", 0.0, 0.8333, 0.3503], ["H", 1.0, 0.3333, 0.3503], ["Ga", 0.0014, 0.5052, 0.0008], ["Ga", 0.1659, 0.8389, 0.0008], ["Ga", 0.0004, 0.0038, 0.001], ["Ga", 0.1633, 0.333, 0.9999], ["Ga", 0.3322, 0.6716, 0.9992], ["Ga", 0.3367, 0.1726, 0.001], ["Ga", 0.4959, 0.5073, 0.9975], ["Ga", 0.6595, 0.8348, 0.9987], ["Ga", 0.5001, 0.0062, 0.9982], ["Ga", 0.667, 0.3375, 0.0032], ["Ga", 0.8319, 0.6729, 0.0024], ["Ga", 0.8311, 0.1695, 0.001], ["N", 0.1664, 0.6718, 0.0141], ["N", 0.3316, 0.0041, 0.014], ["N", 0.1672, 0.1688, 0.0144], ["N", 0.3289, 0.5024, 0.0134], ["N", 0.4955, 0.8389, 0.014], ["N", 0.5011, 0.3431, 0.0144], ["N", 0.6625, 0.668, 0.0136], ["N", 0.8311, 0.0009, 0.0133], ["N", 0.6678, 0.1705, 0.0149], ["N", 0.8354, 0.5058, 0.0148], ["N", 0.9997, 0.8385, 0.0148], ["N", 0.0001, 0.3376, 0.0137], ["Ga", 0.1674, 0.6676, 0.0568], ["Ga", 0.3337, 0.0005, 0.0566], ["Ga", 0.167, 0.1669, 0.057], ["Ga", 0.3331, 0.5005, 0.0563], ["Ga", 0.4992, 0.8344, 0.0563], ["Ga", 0.4999, 0.3355, 0.0569], ["Ga", 0.6649, 0.6663, 0.0565], ["Ga", 0.8324, 0.9993, 0.0565], ["Ga", 0.6664, 0.1661, 0.0572], ["Ga", 0.834, 0.5008, 0.0574], ["Ga", 0.0005, 0.8344, 0.0574], ["Ga", 0.0004, 0.334, 0.0568], ["N", 0.0, 0.5, 0.0708], ["N", 0.1667, 0.8333, 0.0708], ["N", 0.0, 0.0, 0.0708], ["N", 0.1667, 0.3333, 0.0708], ["N", 0.3333, 0.6667, 0.0708], ["N", 0.3333, 0.1667, 0.0708], ["N", 0.5, 0.5, 0.0708], ["N", 0.6667, 0.8333, 0.0708], ["N", 0.5, 0.0, 0.0708], ["N", 0.6667, 0.3333, 0.0708], ["N", 0.8333, 0.6667, 0.0708], ["N", 0.8333, 0.1667, 0.0708], ["Ga", 0.0, 0.5, 0.1137], ["Ga", 0.1667, 0.8333, 0.1137], ["Ga", 0.0, 0.0, 0.1137], ["Ga", 0.1667, 0.3333, 0.1137], ["Ga", 0.3333, 0.6667, 0.1137], ["Ga", 0.3333, 0.1667, 0.1137], ["Ga", 0.5, 0.5, 0.1137], ["Ga", 0.6667, 0.8333, 0.1137], ["Ga", 0.5, 0.0, 0.1137], ["Ga", 0.6667, 0.3333, 0.1137], ["Ga", 0.8333, 0.6667, 0.1137], ["Ga", 0.8333, 0.1667, 0.1137], ["N", 0.1667, 0.6667, 0.1277], ["N", 0.3333, 1.0, 0.1277], ["N", 0.1667, 0.1667, 0.1277], ["N", 0.3333, 0.5, 0.1277], ["N", 0.5, 0.8333, 0.1277], ["N", 0.5, 0.3333, 0.1277], ["N", 0.6667, 0.6667, 0.1277], ["N", 0.8333, 1.0, 0.1277], ["N", 0.6667, 0.1667, 0.1277], ["N", 0.8333, 0.5, 0.1277], ["N", 0.0, 0.8333, 0.1277], ["N", 1.0, 0.3333, 0.1277], ["Ga", 0.1667, 0.6667, 0.1705], ["Ga", 0.3333, 1.0, 0.1705], ["Ga", 0.1667, 0.1667, 0.1705], ["Ga", 0.3333, 0.5, 0.1705], ["Ga", 0.5, 0.8333, 0.1705], ["Ga", 0.5, 0.3333, 0.1705], ["Ga", 0.6667, 0.6667, 0.1705], ["Ga", 0.8333, 1.0, 0.1705], ["Ga", 0.6667, 0.1667, 0.1705], ["Ga", 0.8333, 0.5, 0.1705], ["Ga", 0.0, 0.8333, 0.1705], ["Ga", 1.0, 0.3333, 0.1705], ["N", 0.0, 0.5, 0.1845], ["N", 0.1667, 0.8333, 0.1845], ["N", 0.0, 0.0, 0.1845], ["N", 0.1667, 0.3333, 0.1845], ["N", 0.3333, 0.6667, 0.1845], ["N", 0.3333, 0.1667, 0.1845], ["N", 0.5, 0.5, 0.1845], ["N", 0.6667, 0.8333, 0.1845], ["N", 0.5, 0.0, 0.1845], ["N", 0.6667, 0.3333, 0.1845], ["N", 0.8333, 0.6667, 0.1845], ["N", 0.8333, 0.1667, 0.1845], ["Ga", 0.0, 0.5, 0.2273], ["Ga", 0.1667, 0.8333, 0.2273], ["Ga", 0.0, 0.0, 0.2273], ["Ga", 0.1667, 0.3333, 0.2273], ["Ga", 0.3333, 0.6667, 0.2273], ["Ga", 0.3333, 0.1667, 0.2273], ["Ga", 0.5, 0.5, 0.2273], ["Ga", 0.6667, 0.8333, 0.2273], ["Ga", 0.5, 0.0, 0.2273], ["Ga", 0.6667, 0.3333, 0.2273], ["Ga", 0.8333, 0.6667, 0.2273], ["Ga", 0.8333, 0.1667, 0.2273], ["N", 0.1667, 0.6667, 0.2413], ["N", 0.3333, 1.0, 0.2413], ["N", 0.1667, 0.1667, 0.2413], ["N", 0.3333, 0.5, 0.2413], ["N", 0.5, 0.8333, 0.2413], ["N", 0.5, 0.3333, 0.2413], ["N", 0.6667, 0.6667, 0.2413], ["N", 0.8333, 1.0, 0.2413], ["N", 0.6667, 0.1667, 0.2413], ["N", 0.8333, 0.5, 0.2413], ["N", 0.0, 0.8333, 0.2413], ["N", 1.0, 0.3333, 0.2413], ["H", 0.3333, 1.0, 0.2637], ["H", 0.1667, 0.1667, 0.2637], ["H", 0.3333, 0.5, 0.2637], ["H", 0.5, 0.8333, 0.2637], ["H", 0.6667, 0.6667, 0.2637], ["H", 0.6667, 0.1667, 0.2637], ["H", 0.8333, 0.5, 0.2637], ["H", 0.0, 0.8333, 0.2637], ["H", 1.0, 0.3333, 0.2637], ["O", 0.7845, 0.5101, 0.9139], ["Al", 0.8418, 0.9606, 0.6759], ["O", 0.323, 0.9294, 0.8155], ["O", 0.0071, 0.658, 0.7059], ["O", 0.0696, 0.8158, 0.7993], ["O", 0.8551, 0.6781, 0.9616], ["Al", 0.1817, 0.1318, 0.8322], ["Al", 0.3227, 0.3324, 0.9455], ["Al", 0.3709, 0.8052, 0.7532], ["O", 0.1413, 0.8224, 0.9596], ["Al", 0.4407, 0.1432, 0.6777], ["Al", 0.7007, 0.7691, 0.8297], ["Al", 0.9049, 0.314, 0.7382], ["O", 0.8324, 0.6511, 0.7545], ["O", 0.7481, 0.2201, 0.8876], ["Al", 0.564, 0.642, 0.7342], ["Al", 0.5173, 0.5661, 0.8814], ["Al", 0.6276, 0.8679, 0.7686], ["O", 0.5, 0.929, 0.8569], ["Al", 0.6898, 0.5422, 0.7813], ["Al", 0.4157, 0.3317, 0.7707], ["Al", 0.7711, 0.2779, 0.802], ["Al", 0.8867, 0.8322, 0.7373], ["O", 0.4607, 0.9881, 0.653], ["O", 0.2813, 0.9053, 0.7522], ["O", 0.1087, 0.3903, 0.7906], ["Al", 0.4862, 0.6912, 0.9385], ["O", 0.5597, 0.5308, 0.6545], ["O", 0.4426, 0.7775, 0.9091], ["O", 0.9933, 0.4928, 0.7507], ["O", 0.6812, 0.3566, 0.9625], ["O", 0.0581, 0.166, 0.8146], ["O", 0.2605, 0.1323, 0.7979], ["O", 0.2783, 0.2709, 0.8567], ["Ta", 0.9644, 0.1364, 0.9369], ["O", 0.8789, 0.3041, 0.6999], ["O", 0.0656, 0.8764, 0.7362], ["Al", 0.8802, 0.5477, 0.7339], ["O", 0.573, 0.1283, 0.7045], ["Al", 0.4672, 0.0408, 0.8346], ["O", 0.8596, 0.1785, 0.9608], ["O", 0.4413, 0.2853, 0.6964], ["O", 0.9428, 0.8291, 0.9081], ["O", 0.254, 0.3003, 0.7562], ["Al", 0.9225, 0.2993, 0.873], ["Al", 0.1804, 0.8367, 0.7182], ["O", 0.8272, 0.9895, 0.9161], ["Al", 0.19, 0.7571, 0.8145], ["Al", 0.8697, 0.5778, 0.8246], ["O", 0.7768, 0.2134, 0.7669], ["Ta", 0.4099, 0.7487, 0.87], ["O", 0.0293, 0.5777, 0.8138], ["Al", 0.164, 0.3026, 0.723], ["O", 0.1511, 0.4346, 0.7012], ["O", 0.5113, 0.3946, 0.8041], ["Ta", 0.7096, 0.3676, 0.8868], ["O", 0.5963, 0.1777, 0.8125], ["O", 0.1167, 0.9944, 0.8562], ["O", 0.659, 0.5917, 0.7058], ["O", 0.4452, 0.5067, 0.9567], ["O", 0.1312, 0.1639, 0.702], ["Al", 0.2092, 0.3463, 0.8825], ["Al", 0.7764, 0.8253, 0.9017], ["O", 0.861, 0.8396, 0.698], ["O", 0.0294, 0.258, 0.9039], ["O", 0.8709, 0.2669, 0.831], ["O", 0.7208, 0.8115, 0.7463], ["O", 0.7328, 0.4255, 0.8467], ["Al", 0.9782, 0.8465, 0.8682], ["O", 0.3771, 0.22, 0.9613], ["O", 0.998, 0.5317, 0.9598], ["O", 0.154, 0.7873, 0.6531], ["Al", 0.3005, 0.5995, 0.6949], ["Al", 0.1617, 0.164, 0.6661], ["O", 0.3094, 0.6679, 0.9585], ["O", 0.228, 0.6959, 0.8531], ["O", 0.6282, 0.2528, 0.6569], ["Al", 0.523, 0.2053, 0.9465], ["O", 0.6143, 0.6804, 0.9104], ["Al", 0.0832, 0.1951, 0.7748], ["O", 0.5063, 0.0558, 0.9609], ["Al", 0.0008, 0.6437, 0.6678], ["Al", 0.0434, 0.3104, 0.8231], ["O", 0.7362, 0.3689, 0.7343], ["Al", 0.7266, 0.1746, 0.6782], ["Al", 0.0968, 0.5355, 0.7819], ["O", 0.3023, 0.146, 0.6516], ["O", 0.5477, 0.9738, 0.758], ["Al", 0.8312, 0.5127, 0.9494], ["O", 0.334, 0.6877, 0.6598], ["O", 0.6729, 0.8666, 0.8046], ["O", 0.4629, 0.2077, 0.7574], ["O", 0.7417, 0.0279, 0.6877], ["O", 0.8082, 0.829, 0.8628], ["O", 0.2975, 0.9646, 0.6936], ["O", 0.0984, 0.369, 0.8578], ["Al", 0.0685, 0.6291, 0.8753], ["O", 0.25, 0.697, 0.7828], ["O", 0.756, 0.6537, 0.8143], ["Al", 0.1639, 0.6799, 0.9443], ["O", 0.5256, 0.242, 0.9094], ["O", 0.3429, 0.5258, 0.8874], ["O", 0.0173, 0.5021, 0.6541], ["O", 0.6189, 0.8055, 0.9611], ["O", 0.42, 0.5486, 0.7068], ["O", 0.9972, 0.028, 0.6526], ["Al", 0.57, 0.3157, 0.8272], ["Al", 0.7375, 0.6889, 0.6738], ["O", 0.9703, 0.6929, 0.8561], ["O", 0.4631, 0.1828, 0.8544], ["Ta", 0.1641, 0.9616, 0.7746], ["O", 0.9351, 0.459, 0.8802], ["O", 0.8538, 0.6483, 0.6539], ["O", 0.5487, 0.4308, 0.8766], ["O", 0.4715, 0.719, 0.7536], ["O", 0.5455, 0.5055, 0.7578], ["O", 0.2925, 0.7419, 0.7134], ["O", 0.1538, 0.2856, 0.9597], ["O", 0.5379, 0.6882, 0.8525], ["O", 0.1465, 0.3136, 0.6526], ["O", 0.0083, 0.238, 0.7445], ["Ta", 0.5983, 0.1745, 0.7438], ["Al", 0.5032, 0.4557, 0.6896], ["O", 0.2914, 0.28, 0.9094], ["Al", 0.0135, 0.3513, 0.6717], ["O", 0.8627, 0.225, 0.6496], ["Al", 0.3243, 0.8466, 0.6709], ["Al", 0.402, 0.258, 0.8821], ["O", 0.7237, 0.8175, 0.6521], ["O", 0.1386, 0.698, 0.9086], ["Al", 0.9954, 0.8336, 0.9446], ["O", 0.7716, 0.441, 0.7951], ["O", 0.017, 0.0107, 0.7677], ["O", 0.004, 0.9922, 0.9589]]}, "definitions": "The barrier for holes is the channel's valence edge less the insulator's, and that for electrons is the insulator's conduction edge less the channel's. By our own rule, the glass's valence edge passes over one filled level for every 20 anions, which in oxides usually puts it 0.2 to 0.7 eV under the highest, and with nitrogen can put it further. Its conduction edge passes over up to as many empty levels that are spread over fewer than ten atoms.", "run_times": ["r²SCAN and HSE06 on the channel's crystal (4 atoms): 11 s on 16 vCPUs (Intel Xeon).", "melt, quench and vibrations of the glass with PET-MAD, 6 runs (120 atoms): 1,662 to 2,682 s each on 4 vCPUs (AMD EPYC).", "r²SCAN relaxation of the glass in the DFT code, 6 runs (120 atoms): 97 to 299 s each on 16 vCPUs (AMD EPYC, Intel Xeon).", "levels of the glass in the DFT code, once with HSE06 and twice with dielectric-dependent PBE0, 6 runs (120 atoms): 149 to 371 s each on 16 vCPUs (AMD EPYC, Intel Xeon).", "melt and quench of the insulator on the channel with PET-MAD, 10 runs (302 atoms): 1,329 to 1,986 s each on 16 vCPUs (AMD EPYC).", "r²SCAN relaxation of the stack in the DFT code, 10 runs (392 atoms): 284 to 686 s each on 16 vCPUs (AMD EPYC, Intel Xeon)."]}